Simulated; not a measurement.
{"formula": "MgZnW2N4", "space_group": "P-3m1", "property": "orbital make-up of the electronic states", "method": {"name": "r²SCAN, with Löwdin's projections of the states", "program": "our DFT code", "known_error": "In our tests on 61 crystals, our DFT code and VASP agreed within 0.05 eV on a centre and 1 point on a share nine times in ten, but another choice of orbitals often changes a share by 10 to 60% of itself, and typically moves a centre by 0.1 eV, or by 0.3 for an early metal's d and 0.7 for a metal's p."}, "notes": ["Our DFT code projects the states on free atoms' orbitals, made orthogonal by Löwdin's method, and our own script averages over energy, so counts and shares are approximate.", "A shell's centre is the mean energy of the middle 80% of its filled states, over all its element's atoms, and its marks are the means around their 10% and 90% points. Its count includes its share of the bonds, so a formally empty shell has one too.", "What a shell has below the lowest energy that is counted, as in the 2s bands of N, O and F, is left out, so its count can be short.", "In our tests against measurement (in arXiv:1505.05245 and arXiv:2007.11150), r²SCAN put the d states of Zn and Cd 1.6 to 3.2 eV too high.", "Energies are from the valence-band top, and states are counted down to −12 eV, or −17 for Zn 3d. A shell may have gaps between its marks, so its centre is a mean and needn't be a level. Weight in a distant band can pull a mark far out, and the centre too.", "The shares of the highest filled and the lowest empty state are means over any states that are degenerate with them. Those within 0.3 eV can differ, since a flatter band nearby can outweigh that state.", "The rest of the states lies in shells that aren't named, such as most elements' outer s, or in no orbital, as between the atoms. Most metals' empty p shells aren't projected on, so their neighbours' counts and shares take in part of that weight.", "These states are calculated without spin–orbit coupling, which would split W 5d."], "structure": {"cell": {"a": 2.901, "c": 10.878}, "sites": [["Mg", "1a", 0, 0, 0], ["Zn", "1b", 0, 0, 0.5], ["W", "2c", 0, 0, 0.2502], ["N", "2d", "1/3", "2/3", 0.1293], ["N", "2d", "1/3", "2/3", 0.3696]], "relaxed_in": "r²SCAN", "starting_structure": "a calculated one from the Open Quantum Materials Database"}, "values": {"filled_shells": {"Zn 3d": {"electrons_per_atom": 10.0, "centre_eV": -7.79, "lower_mark_eV": -8.6, "upper_mark_eV": -5.9}, "W 5d": {"electrons_per_atom": 4.1, "centre_eV": -4.62, "lower_mark_eV": -8.2, "upper_mark_eV": -1.6}, "N 2p": {"electrons_per_atom": 4.4, "centre_eV": -5.25, "lower_mark_eV": -8.3, "upper_mark_eV": -2.7}}, "shares_within_0.3_eV_of_the_valence_band_top_percent": {"W 5d": 55, "N 2p": 40, "the rest": 4}, "shares_within_0.3_eV_of_the_conduction_band_bottom_percent": {"W 5d": 49, "N 2p": 15, "the rest": 35}, "shares_of_the_highest_filled_state_percent": {"W 5d": 56, "N 2p": 41, "the rest": 4}, "shares_of_the_lowest_empty_state_percent": {"W 5d": 49, "N 2p": 14, "Zn 3d": 1, "the rest": 37}}, "ground_state": {"method": "r²SCAN", "program": "our DFT code", "energy_above_hull_meV_per_atom": 66, "magnetic_order": "none"}, "notes_on_the_results": {"notes": ["The remaining notes are on the crystal's structure and ground state.", "At its size, the gap in r²SCAN is typically 20 to 40% too narrow, by our tests, and can be under half the real one."]}, "run_times": {"this_property": ["Our DFT code, r²SCAN single point with density of states (8 atoms, 432 k-points, 2,420-point k-mesh for the density of states): 6 s on 16 vCPUs (AMD EPYC)."]}}